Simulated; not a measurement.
{"formula": "SrPd2Si", "space_group": "Pmmn", "property": "orbital make-up of the electronic states", "method": {"name": "r²SCAN, with Löwdin's projections of the states", "program": "our DFT code", "known_error": "In our tests on 61 crystals, our DFT code and VASP agreed within 0.05 eV on a centre and 1 point on a share nine times in ten, but another choice of orbitals often changes a share by 10 to 60% of itself, and typically moves a centre by 0.1 eV, or by 0.3 for an early metal's d and 0.7 for a metal's p."}, "notes": ["Our DFT code projects the states on free atoms' orbitals, made orthogonal by Löwdin's method, and our own script averages over energy, so counts and shares are approximate.", "A shell's centre is the mean energy of the middle 80% of its filled states, over all its element's atoms, and its marks are the means around their 10% and 90% points. Its count includes its share of the bonds, so a formally empty shell has one too.", "Energies are from the Fermi level, and states are counted down to −12 eV, or −17 for Si 3p. A shell may have gaps between its marks, so its centre is a mean and needn't be a level. Weight in a distant band can pull a mark far out, and the centre too.", "Densities of states are of both spins, and are converged to about 5%, except beside narrow peaks and in dips. Those at the Fermi level are averaged over about 0.1 eV, so beside a steep edge they take in its tail.", "The rest of the states lies in shells that aren't named, such as most elements' outer s, or in no orbital, as between the atoms. Most metals' empty p shells aren't projected on, so their neighbours' counts and shares take in part of that weight.", "The empty d shell of Sr is projected on for the shares, and not for the counts.", "The d shell of Sr is wide enough to take in part of the neighbours' states, so its weight at the Fermi level can be too high."], "caution": "The crystal's structure or ground state is in some doubt; see the notes after the results.", "values": {"filled_shells": {"Pd 4d": {"electrons_per_atom": 9.4, "centre_eV": -3.61, "lower_mark_eV": -5.3, "upper_mark_eV": -2.1}, "Si 3p": {"electrons_per_atom": 3.2, "centre_eV": -3.38, "lower_mark_eV": -5.8, "upper_mark_eV": -0.7}}, "states_at_the_fermi_level_per_eV_per_atom": 0.36, "mean_states_per_eV_per_atom_in_ranges_from_the_fermi_level": {"−1.5 to 0 eV": 0.34, "−0.3 to 0 eV": 0.28, "0 to 0.3 eV": 0.49, "0 to 1.5 eV": 0.53}, "shares_at_the_fermi_level_percent": {"Si 3p": 35, "Pd 4d": 28, "Sr 4d": 17, "the rest": 21}, "states_at_the_fermi_level_per_eV_per_atom_of_its_element": {"Sr 4d": 0.24, "Pd 4d": 0.2, "Si 3p": 0.49}}, "structure": {"origin_choice": 2, "cell": {"a": 4.25, "b": 6.863, "c": 5.828}, "sites": [["Sr", "2a", 0.25, 0.25, 0.1321], ["Pd", "4e", 0.25, 0.0552, 0.6278], ["Si", "2b", 0.25, 0.75, 0.3957]], "relaxed_in": "r²SCAN", "starting_structure": "a calculated one from the Alexandria database"}, "ground_state": {"method": "r²SCAN", "program": "our DFT code", "energy_above_hull_meV_per_atom": 23, "magnetic_order": "none"}, "notes_on_the_results": {"notes": ["Within 1.5 eV of the Fermi level the density of states, per eV and atom and averaged over about 0.1 eV, is highest (0.75) at +1.20 eV. Within 1.5 eV of the Fermi level it is lowest (0.24) at −0.45 eV.", "The remaining notes are on the crystal's structure and ground state.", "Another structure of this formula, one built by analogy with a form of LaPd₂Si, in space group Cmcm, lies 23 meV per atom below the crystal."]}, "run_times": {"this_property": ["Our DFT code, r²SCAN single point with density of states, 2 runs (8 atoms, 240 k-points, 1,760-point k-mesh for the density of states): 18 to 25 s each on 16 vCPUs.", "Of these, the runs added for the analysis of the shells (methods run: r²SCAN) used 6.7 vCPU-minutes.", "Of these, the runs added for the analysis of the Fermi level (methods run: r²SCAN) used 4.8 vCPU-minutes.", "A calculation may also rest on runs that weren't added for it."]}}